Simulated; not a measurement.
{"formula": "Cs3RbK2F6", "space_group": "C2/m", "property": "relaxed structure and formation energy", "method": {"name": "r²SCAN", "program": "dft", "known_error": "On oxides and halides in our tests, it missed measured formation enthalpies by 0.07 eV per atom and volumes by 1% on average. Its competing phases and elements may have used any of our builds. Put on one zero, their energies agreed within 0.13 meV per atom in nine of ten, but about one magnetic run in fifty ended in another state."}, "notes": ["A learned potential took the relaxation's first steps, and DFT finished it. No distortion of lower symmetry was looked for, except any that an order of spins or orbitals brings, so the crystal may be unstable against one.", "The hull is built from a list of measured and predicted phases of these elements, in the same method. Most of those were relaxed by a learned potential and then loosely by DFT, which in a few left the potential's cell as it was.", "A label such as Cs1 counts that element's sites, in the structure's order.", "The formation energy is relative to bcc Cs, bcc Rb, bcc K and F₂ molecules.", "Our list of phases has no other structure of this formula, so none was compared.", "The gap of a halide in r²SCAN is typically 25 to 35% too narrow, by our tests."], "values": {"formation_energy_eV_per_atom": -2.864, "energy_above_hull_meV_per_atom": 18, "cohesive_energy_eV_per_atom": 3.68, "band_gap_eV": 6.41, "gap_is_direct": false, "least_direct_gap_eV": 6.43, "density_g_per_cm3": 4.0, "volume_Å3_per_atom": 23.39, "magnetic_order": "none", "dimensions_of_bonding": 3, "is_polar": false, "nearest_neighbours_Å": {"K–F": 2.73, "Rb–F": 2.82, "Cs–F": 2.92}, "neighbours": {"Cs1": "6 F (2 at 2.92 and 4 at 2.99 Å) [CsF₆ octahedron, angles 85 to 95°]", "Cs2": "6 F (2 at 2.92 and 4 at 2.99 Å) [CsF₆ octahedron, angles 85 to 96°]", "Rb": "6 F at 2.82 Å [RbF₆ octahedron, angles 85 to 95°]", "K": "6 F (4 at 2.73 and 2 at 2.74 Å) [KF₆ octahedron, angles 85 to 93°]", "F1": "2 K at 2.73 Å, 1 Rb at 2.82 Å and 3 Cs (1 at 2.92 and 2 at 2.99 Å)", "F2": "2 K at 2.73 and 2.74 Å, 1 Rb at 2.82 Å and 3 Cs (1 at 2.92 and 2 at 2.99 Å)"}, "lowest_mixture_of_other_formulas": [{"formula": "CsF", "space_group": "Fm-3m", "share_of_atoms": 0.5, "formation_energy_eV_per_atom": -2.856, "structure_is_from": "the Materials Project"}, {"formula": "KF", "space_group": "Fm-3m", "share_of_atoms": 0.333, "formation_energy_eV_per_atom": -2.929, "structure_is_from": "the Materials Project"}, {"formula": "RbF", "space_group": "Fm-3m", "share_of_atoms": 0.167, "formation_energy_eV_per_atom": -2.87, "structure_is_from": "the Materials Project"}], "energy_above_that_mixture_meV_per_atom": 18}, "structure": {"cell": {"a": 6.99, "b": 12.104, "c": 7.032, "beta": 109.35}, "sites": [["Cs", "2a", 0, 0, 0], ["Cs", "4g", 0, 0.3346, 0], ["Rb", "2d", 0, 0.5, 0.5], ["K", "4h", 0, 0.1668, 0.5], ["F", "4i", 0.2306, 0, 0.7222], ["F", "8j", 0.2464, 0.3282, 0.7243]], "relaxed_in": "r²SCAN", "before_relaxation": {"source": "a calculated one from the Alexandria database", "space_group": "C2/m", "cell": {"a": 7.11, "b": 12.304, "c": 7.143, "beta": 109.45}, "sites": [["Cs", "2a", 0, 0, 0], ["Cs", "4g", 0, 0.3333, 0], ["Rb", "2d", 0, 0.5, 0.5], ["K", "4h", 0, 0.1671, 0.5], ["F", "4i", 0.2332, 0, 0.7262], ["F", "8j", 0.2468, 0.3288, 0.7269]]}}, "notes_on_the_results": {"notes": ["No moments survive from a start with parallel spins.", "The band gap is indirect, from the zone-boundary point k = (0, 1, 0) to Γ. The least direct gap lies at Γ. Here k is in the reciprocal axes of the conventional cell."]}, "run_times": {"relaxation_and_ground_state": ["The learned potential PET-MAD, first guess at the structure, which DFT may not use (12 atoms): 9 s on 4 vCPUs (AMD EPYC).", "r²SCAN single point, 2 runs (12 atoms): 10 s (32 k-points, spin-polarised) and 19 s (135 k-points) on 4 vCPUs.", "r²SCAN relaxation (12 atoms, 32 k-points, 4 steps): 13 s on 4 vCPUs (AMD EPYC).", "r²SCAN single point with band energies (12 atoms, 32 k-points, bands at 65 k-points): 4 s on 16 vCPUs (AMD EPYC).", "r²SCAN single point with band energies (12 atoms, 32 k-points, bands at 40 k-points): 12 s on 4 vCPUs (Intel Xeon).", "Together these used 5.3 vCPU-minutes."]}}